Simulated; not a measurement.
{"material": "amorphous SiO₂/largely crystalline HfO₂ with an oxide layer of 75% La and 25% Tc", "family": "dipole layers between amorphous silica and largely crystalline hafnia", "design": {"dopant": "La", "codopant": "Tc", "share": 25}, "added_cations_1e14_per_cm2": {"La": 5.44, "Tc": 1.81}, "method": "Learned potentials made this structure. NEP89 quenched the two films, and PET-MAD relaxed them, and then, with every mass set to 25 u, melted the middle of the stack at 5000 K, held it at 3200 K for 4.5 ps, cooled it to 1400 K in 9 ps and then to 100 K, and relaxed it. r²SCAN at 500 eV (PAW, Γ point, dipole correction) then relaxed it for up to 12 steps, towards 0.12 eV/Å. Atoms tagged 0 stayed where the potentials put them, and those tagged 2 moved as one body. The undoped stacks' and crystalline oxides' values were calculated beforehand in the DFT code, with the same PAW files. A threshold shift is the vacuum step of a blank, which is the same stack with a layer of HfO₂, less this stack's. In trials with Tc alone, no chain of bonds joined the silica to the hafnia in 8 of 11 cells. The shift of such a cell is that of two separate faces with the oxide between them, and not of a bonded gate stack.", "check_against_measurements": "This method missed its check: for six elements, differences between mean shifts were 0.32 V off, where 0.25 was allowed and predicting no change gives 0.44. That supports a large change's direction, and not its size. The other quantities are unchecked. No measured shift was compared for Tc.", "limits": "There is no silicon channel, gate metal or fixed charge, and the layer was put at the interface by hand. The potentials have no explicit long-range electrostatics. PET-MAD's energies favour large dipoles more than r²SCAN's do, so it probably exaggerates differences between layers. The slab's free faces can set its gap. The melt's height is fixed by an assumed volume for each oxide, which the added thickness mostly repeats.", "note": "This is one small glass. Its step scatters from glass to glass by 0.6 to 1.2 V, depending on the layer, so only the mean of many is a prediction. A state's shares are as the DFT code divides it among the atoms, and another division would give other shares.", "zero_of_the_shifts": "The blank only adds HfO₂ to HfO₂, which should shift nothing, yet its vacuum step lies 0.26 ± 0.05 V from that of the stack with no layer, for an unknown cause. So the zero of these shifts is unsure by about that much, and those from the blank were mostly more negative than the measured ones.", "threshold_shift_of_all_cells_V": {"mean": -0.511, "standard_error": 0.071, "cells": 113, "mean_from_the_stack_with_no_layer": -0.247}, "r2SCAN": {"vacuum_step_hafnia_less_silica_eV": -1.304, "slab_gap_eV": 1.417, "highest_filled_state_shares": {"O": 0.94, "Si": 0.0, "Hf": 0.03, "La": 0.03, "Tc": 0.0}, "lowest_empty_state_shares": {"O": 0.49, "Si": 0.0, "Hf": 0.0, "La": 0.02, "Tc": 0.49}, "threshold_shift_V": 0.297, "largest_force_left_eV_per_angstrom": 0.101, "dopants": {"La": {"effective_coordination_number": 5.71, "oxygen_bond_angstrom": 2.426, "share_of_its_oxygens_on_Si": 0.22, "share_of_its_oxygens_on_Hf": 0.62}, "Tc": {"effective_coordination_number": 3.98, "oxygen_bond_angstrom": 1.715, "share_of_its_oxygens_on_Si": 0.0, "share_of_its_oxygens_on_Hf": 0.0}}, "Si_O_Si_bridges": 45, "oxygens_on_one_Si": 6, "O_O_bonds": 0}, "structure_from_the_learned_potentials": {"cell_angstrom": [10.5, 10.5, 30.0], "elements": "O Si O Si O O O O O O Si O Si O O O O Si O Si O O O Si O O Si O O O O Si Si Si O O Si O Si O O O O O O O Si Si Si O Si O Si Si O Si O O O O Si O Si Si O O O O O O Si O O Hf O O Hf Hf Hf Hf O Hf O O Hf O Hf Hf Hf Hf O Hf O O O Hf O O Hf Hf O O O O O O O O O O O Hf Hf O O O O O Hf O Hf Hf O Hf Hf O O O Hf O O O O O O O Hf O O O O O O O O O La Tc O O O O O La La O O O O O O O Tc La O La La O", "tags": "011100111010010010100100011001100000111000110001110100000111101111111011211212222112122221111221122112222122121211212221211211122221121111121211111111111111111111111111", "positions_angstrom": [[3.092, 1.121, 7.437], [0.083, 8.721, 11.005], [5.238, 6.069, 9.727], [5.944, 9.283, 10.752], [2.183, 6.984, 5.646], [3.866, 6.94, 7.687], [1.378, 1.896, 9.695], [9.952, 8.302, 9.577], [0.468, 2.271, 12.074], [9.058, 6.115, 8.355], [2.841, 9.718, 10.603], [5.565, 9.463, 7.279], [1.804, 0.98, 8.403], [0.478, 6.138, 10.398], [3.583, 2.873, 5.623], [0.832, 9.074, 6.285], [6.716, 1.941, 9.766], [8.568, 6.41, 6.845], [2.148, 10.062, 9.172], [7.041, 9.083, 7.841], [3.903, 4.361, 7.92], [10.017, 6.195, 14.276], [1.005, 6.893, 7.958], [4.42, 4.039, 6.406], [9.868, 6.897, 5.956], [6.049, 7.89, 11.604], [6.27, 1.787, 11.334], [9.535, 0.22, 5.277], [8.294, 2.97, 7.906], [9.171, 7.382, 16.395], [4.366, 9.286, 10.318], [8.001, 0.454, 5.809], [0.483, 0.132, 6.011], [3.167, 1.306, 5.832], [6.786, 10.088, 5.072], [8.024, 4.979, 6.222], [2.115, 6.454, 11.146], [7.372, 4.598, 17.033], [7.637, 4.413, 11.717], [7.524, 7.674, 7.087], [7.779, 2.079, 5.631], [0.487, 0.898, 7.458], [6.906, 9.066, 9.447], [6.293, 5.327, 11.993], [7.997, 10.326, 7.339], [5.934, 3.531, 6.613], [3.774, 6.914, 6.042], [8.082, 2.75, 9.462], [0.116, 1.432, 10.791], [10.493, 10.311, 11.104], [7.532, 3.424, 6.555], [3.744, 6.564, 11.895], [3.947, 5.738, 8.793], [5.308, 9.598, 5.682], [4.627, 8.132, 5.331], [0.841, 7.464, 6.434], [4.285, 0.281, 5.265], [4.789, 2.299, 11.545], [6.368, 0.134, 11.576], [9.993, 7.815, 12.212], [10.286, 6.278, 15.856], [4.343, 5.45, 5.578], [10.341, 6.786, 9.076], [5.311, 6.453, 11.324], [7.965, 4.22, 10.138], [1.352, 5.914, 12.53], [9.286, 1.846, 10.014], [1.828, 8.266, 10.998], [7.282, 2.846, 12.183], [1.712, 0.873, 5.2], [10.187, 6.222, 12.687], [8.134, 10.193, 19.241], [3.804, 3.12, 22.922], [7.307, 6.668, 16.965], [5.38, 2.536, 19.929], [9.005, 8.367, 24.876], [3.576, 6.542, 20.803], [10.302, 3.115, 24.505], [2.39, 8.368, 23.404], [5.054, 3.116, 24.506], [6.525, 10.116, 23.114], [6.884, 1.29, 19.421], [10.448, 8.461, 21.049], [9.054, 6.615, 22.919], [5.065, 8.542, 18.221], [9.004, 1.369, 24.876], [10.301, 6.615, 24.504], [10.303, 10.115, 24.505], [7.639, 1.366, 23.401], [8.891, 3.201, 17.497], [5.728, 6.575, 18.405], [3.74, 3.22, 20.771], [5.356, 10.361, 19.39], [9.054, 10.115, 22.919], [3.756, 8.369, 24.88], [9.435, 3.158, 20.766], [6.802, 8.713, 17.296], [3.755, 4.872, 24.88], [2.389, 4.869, 23.405], [6.617, 6.587, 20.415], [5.015, 5.152, 20.47], [0.946, 4.866, 24.927], [3.755, 1.369, 24.879], [9.005, 4.868, 24.877], [1.276, 6.618, 23.116], [2.207, 0.078, 16.358], [9.055, 3.116, 22.918], [6.198, 8.365, 24.924], [0.237, 6.79, 19.126], [6.527, 3.115, 23.116], [1.754, 2.943, 16.321], [5.053, 10.115, 24.506], [1.32, 8.406, 19.518], [2.582, 8.407, 21.288], [6.197, 1.366, 24.927], [2.918, 3.282, 18.974], [1.276, 3.116, 23.117], [1.276, 10.118, 23.116], [7.64, 4.866, 23.401], [7.892, 1.301, 21.279], [2.388, 1.367, 23.405], [9.474, 6.589, 20.744], [10.369, 4.853, 21.034], [7.639, 8.366, 23.401], [3.908, 10.035, 20.76], [2.562, 4.859, 21.303], [2.974, 1.34, 21.186], [3.804, 10.117, 22.921], [5.052, 6.615, 24.505], [6.525, 6.616, 23.114], [3.805, 6.619, 22.92], [7.238, 1.722, 17.505], [2.652, 0.29, 11.74], [0.947, 8.366, 24.928], [2.792, 1.661, 14.228], [10.468, 1.354, 20.664], [9.357, 10.186, 20.779], [5.03, 8.04, 20.479], [7.756, 5.138, 21.318], [0.947, 1.365, 24.929], [2.796, 9.858, 19.151], [6.197, 4.865, 24.927], [7.787, 8.095, 21.288], [10.449, 3.331, 18.851], [5.945, 6.585, 15.575], [0.112, 9.809, 18.743], [3.76, 6.907, 15.125], [3.258, 3.353, 15.583], [4.592, 2.423, 16.148], [1.341, 6.59, 16.177], [8.971, 5.202, 12.256], [3.326, 4.188, 14.049], [2.731, 5.604, 9.861], [8.831, 9.97, 17.067], [2.688, 2.71, 11.947], [3.098, 9.219, 14.133], [3.908, 8.396, 16.735], [9.988, 4.835, 16.615], [0.545, 10.299, 14.244], [8.142, 6.548, 19.149], [2.815, 6.959, 19.044], [8.0, 3.156, 19.37], [2.159, 0.054, 14.659], [1.321, 1.381, 18.509], [9.892, 1.517, 16.988], [5.459, 4.032, 18.035], [1.444, 5.098, 18.159], [3.613, 4.824, 16.602]]}, "structure_after_r2SCAN": {"cell_angstrom": [10.5, 10.5, 30.0], "elements": "O Si O Si O O O O O O Si O Si O O O O Si O Si O O O Si O O Si O O O O Si Si Si O O Si O Si O O O O O O O Si Si Si O Si O Si Si O Si O O O O Si O Si Si O O O O O O Si O O Hf O O Hf Hf Hf Hf O Hf O O Hf O Hf Hf Hf Hf O Hf O O O Hf O O Hf Hf O O O O O O O O O O O Hf Hf O O O O O Hf O Hf Hf O Hf Hf O O O Hf O O O O O O O Hf O O O O O O O O O La Tc O O O O O La La O O O O O O O Tc La O La La O", "tags": "011100111010010010100100011001100000111000110001110100000111101111111011211212222112122221111221122112222122121211212221211211122221121111121211111111111111111111111111", "positions_angstrom": [[3.092, 1.121, 7.437], [0.108, 8.68, 11.014], [5.25, 6.053, 9.718], [5.946, 9.28, 10.731], [2.183, 6.984, 5.646], [3.866, 6.94, 7.687], [1.366, 1.865, 9.71], [9.951, 8.271, 9.598], [0.41, 2.216, 12.073], [9.058, 6.115, 8.355], [2.854, 9.666, 10.55], [5.565, 9.463, 7.279], [1.804, 0.98, 8.403], [0.49, 6.113, 10.393], [3.583, 2.873, 5.623], [0.832, 9.074, 6.285], [6.681, 2.021, 9.789], [8.568, 6.41, 6.845], [2.142, 10.04, 9.139], [7.041, 9.083, 7.841], [3.903, 4.361, 7.92], [10.132, 6.222, 14.36], [1.005, 6.893, 7.958], [4.42, 4.039, 6.406], [9.868, 6.897, 5.956], [6.044, 7.895, 11.596], [6.274, 1.809, 11.361], [9.535, 0.22, 5.277], [8.294, 2.97, 7.906], [9.278, 7.56, 16.41], [4.381, 9.253, 10.253], [8.001, 0.454, 5.809], [0.483, 0.132, 6.011], [3.167, 1.306, 5.832], [6.786, 10.088, 5.072], [8.024, 4.979, 6.222], [2.126, 6.418, 11.14], [7.492, 4.924, 17.148], [7.688, 4.414, 11.75], [7.524, 7.674, 7.087], [7.779, 2.079, 5.631], [0.487, 0.898, 7.458], [6.924, 9.063, 9.445], [6.334, 5.332, 11.971], [7.997, 10.326, 7.339], [5.934, 3.531, 6.613], [3.774, 6.914, 6.042], [8.092, 2.748, 9.469], [0.085, 1.387, 10.776], [10.515, 10.27, 11.119], [7.532, 3.424, 6.555], [3.758, 6.546, 11.874], [3.947, 5.738, 8.793], [5.308, 9.598, 5.682], [4.627, 8.132, 5.331], [0.841, 7.464, 6.434], [4.285, 0.281, 5.265], [4.81, 2.323, 11.656], [6.356, 0.143, 11.548], [10.042, 7.796, 12.25], [10.396, 6.434, 15.934], [4.343, 5.45, 5.578], [10.347, 6.765, 9.081], [5.324, 6.444, 11.313], [8.077, 4.206, 10.185], [1.373, 5.879, 12.53], [9.251, 1.76, 9.985], [1.847, 8.234, 10.967], [7.316, 2.846, 12.207], [1.712, 0.873, 5.2], [10.232, 6.215, 12.758], [8.261, 10.526, 19.336], [3.99, 3.43, 23.071], [7.368, 6.946, 17.022], [5.519, 2.828, 20.133], [9.191, 8.676, 25.025], [3.756, 6.841, 20.957], [10.488, 3.425, 24.653], [2.576, 8.678, 23.552], [5.24, 3.426, 24.655], [6.711, 10.426, 23.263], [7.012, 1.594, 19.582], [10.622, 8.754, 21.257], [9.24, 6.925, 23.067], [5.265, 8.886, 18.348], [9.19, 1.678, 25.025], [10.487, 6.925, 24.653], [10.489, 10.425, 24.654], [7.824, 1.676, 23.55], [8.961, 3.485, 17.639], [5.848, 6.899, 18.498], [3.875, 3.522, 20.923], [5.502, 10.665, 19.532], [9.24, 10.424, 23.068], [3.942, 8.678, 25.028], [9.569, 3.479, 20.917], [6.982, 9.017, 17.381], [3.941, 5.182, 25.029], [2.575, 5.179, 23.554], [6.775, 6.886, 20.526], [5.183, 5.451, 20.586], [1.132, 5.176, 25.075], [3.941, 1.679, 25.028], [9.191, 5.177, 25.026], [1.462, 6.928, 23.264], [1.612, -0.009, 16.621], [9.241, 3.426, 23.067], [6.384, 8.675, 25.073], [0.319, 7.195, 19.217], [6.713, 3.425, 23.264], [1.746, 3.123, 16.476], [5.239, 10.425, 24.654], [1.48, 8.713, 19.729], [2.773, 8.712, 21.445], [6.383, 1.675, 25.076], [3.071, 3.589, 19.098], [1.462, 3.426, 23.266], [1.462, 10.428, 23.265], [7.826, 5.176, 23.55], [8.042, 1.598, 21.424], [2.574, 1.677, 23.554], [9.617, 6.92, 20.888], [10.559, 5.178, 21.036], [7.824, 8.676, 23.55], [4.06, 10.341, 20.909], [2.729, 5.175, 21.446], [3.119, 1.647, 21.329], [3.99, 10.427, 23.07], [5.238, 6.925, 24.653], [6.711, 6.925, 23.263], [3.991, 6.929, 23.069], [7.074, 2.277, 17.706], [2.705, 0.225, 11.703], [1.133, 8.676, 25.077], [2.341, 1.483, 14.384], [10.596, 1.667, 20.832], [9.484, 10.473, 20.906], [5.197, 8.35, 20.585], [7.951, 5.454, 21.452], [1.133, 1.675, 25.077], [2.924, 10.173, 19.318], [6.383, 5.175, 25.075], [7.959, 8.407, 21.415], [10.556, 3.573, 18.969], [5.97, 6.853, 15.674], [0.219, 10.12, 19.038], [3.793, 7.317, 15.337], [3.232, 3.584, 15.771], [4.467, 2.492, 16.167], [1.444, 6.786, 16.274], [8.996, 5.201, 12.361], [3.199, 4.033, 14.12], [2.733, 5.6, 9.844], [9.125, 10.073, 17.206], [2.658, 2.532, 12.05], [2.376, 9.147, 14.28], [4.065, 8.835, 16.866], [10.124, 5.037, 16.765], [-0.081, 10.439, 14.511], [8.272, 6.871, 19.268], [2.923, 7.231, 19.222], [8.132, 3.466, 19.537], [1.565, 0.022, 14.91], [1.412, 1.656, 18.733], [9.819, 1.746, 17.163], [5.626, 4.226, 18.172], [1.482, 5.395, 18.434], [3.695, 5.046, 16.634]]}, "run_times": ["melt and quench of 2 cells with the learned potential PET-MAD, 64 runs (168 atoms): 2,134 to 11,784 s each on 4 vCPUs (AMD EPYC, Intel Xeon).", "r²SCAN relaxation, 128 runs (168 atoms): 155 to 1,141 s each on 16 vCPUs (AMD EPYC, Intel Xeon).", "HSE06 single point, 4 runs (168 atoms): 984 to 2,833 s each on 16 vCPUs (AMD EPYC, Intel Xeon)."]}